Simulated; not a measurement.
{"formula": "RuBiAs", "space_group": "P2_1/c", "property": "plasma frequency and Fermi velocity", "method": {"name": "r²SCAN", "program": "The DFT code and BoltzTraP2 26.3.1", "known_error": "In our tests on 28 metals, its plasma frequencies missed the measured ones by 13% in the median and were mostly too high, most of all in the magnets Fe and FeSn, at 1.7 and 2.6 times the measured."}, "notes": ["BoltzTraP2 interpolated the bands from 1635 irreducible k-points. The sums over the Fermi surface are at 300 K, without spin–orbit coupling. The plasma frequency is Drude's, unscreened. All electrons are taken to have one mean free path λ, which isn't calculated. Correlations that make electrons heavier are left out."], "values": {"plasma_frequency_eV": 2.5, "rms_fermi_velocity_1e5_m_per_s": 3.31, "resistivity_times_mean_free_path_1e-16_ohm_m2": 28.2, "lowest_plasma_frequency_eV": 1.98, "highest_plasma_frequency_eV": 2.82, "resistivity_times_mean_free_path_along_best_axis_1e-16_ohm_m2": 23.0, "resistivity_times_mean_free_path_along_worst_axis_1e-16_ohm_m2": 40.5}, "structure": {"cell": {"a": 6.479, "b": 6.463, "c": 6.546, "beta": 111.65}, "sites": [["Ru", "4e", 0.1991, 0.019, 0.1956], ["Bi", "4e", 0.3558, 0.6277, 0.1335], ["As", "4e", 0.1431, 0.1515, 0.8388]], "relaxed_in": "r²SCAN", "starting_structure": "a calculated one from the Alexandria database"}, "ground_state": {"method": "r²SCAN", "program": "dft", "energy_above_hull_meV_per_atom": 88, "magnetic_order": "none"}, "notes_on_the_results": {"notes": ["The plasma frequency is 2.82 eV along b, 2.62 at 7° from [10−1] and 1.98 at 7° from [101], with a root mean square of 2.50. On their own k-mesh, these sums have 0.46 states per eV and atom at the Fermi level.", "The resistivity times λ is 23.0 × 10⁻¹⁶ Ω m² along b, 26.0 at 8° from [10−1] and 40.5 at 8° from [101], with a harmonic mean of 28.2."]}, "run_times": {"this_property": ["r²SCAN single point with band energies, 8 runs (12 atoms, 180 k-points): from 13 s (bands at 100 k-points) to 48 s (bands at 818 k-points) on 16 vCPUs (AMD EPYC), summing to 3.6 min.", "BoltzTraP2, band interpolation and Boltzmann transport, 4 runs (12 atoms): from 3 s (5 bands, 100 irreducible k-points) to 18 s (6 bands, 1,635 irreducible k-points) on 4 vCPUs (AMD EPYC), summing to 31 s.", "Together these used 60 vCPU-minutes."]}}